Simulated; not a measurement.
{"formula": "Sc5SiSe4", "space_group": "I4/m", "property": "surface energy and work function", "of": {"face": "(0 0 1)", "termination": "Sc5SiSe4, with Sc5SiSe4 at 2.72 Å beneath it as cut"}, "method": {"name": "r²SCAN on a slab", "program": "dft", "known_error": "In our r²SCAN tests, work functions were 0.2 eV too low on average and up to 0.7 (37 faces of 16 crystals), and five elements' mean surface energies within 21% of measurement; compounds' are untested."}, "notes": ["The surface stress is rough: in our test on one face of a metal, it went from 0.8 to 1.9 N/m with the mesh and the thickness.", "The cut breaks 10.6 Sc–Se (2.73 Å) and 2.7 Sc–Si (2.72 Å) bonds per nm², for the two new faces together.", "The slab is bare and stoichiometric. A learned potential (PET-OMat) chose its cut and starting positions, from which r²SCAN relaxed it. A reconstruction may have been missed, and no other thickness was tried."], "structure": {"cell": {"a": 8.669, "c": 5.45}, "sites": [["Sc", "2a", 0, 0, 0], ["Sc", "8h", 0.2149, 0.4056, 0], ["Si", "2b", 0, 0, 0.5], ["Se", "8h", 0.0971, 0.6974, 0]], "relaxed_in": "r²SCAN", "starting_structure": "a calculated one from the Alexandria database", "slab": {"atoms": 40, "thickness_A": 10.9, "surface_cell": {"a": 8.67, "b": 8.67, "gamma": 90.0}}}, "values": {"surface_energy_J_per_m2": 0.61, "work_function_eV": 3.12, "tensile_surface_stress_averaged_over_directions_N_per_m": 1.7, "outer_atoms_move_out_from_slab_middle_A": {"Sc": -0.2, "Se": 0.14, "Si": 0.13}}, "ground_state": {"method": "r²SCAN", "program": "dft", "energy_above_hull_meV_per_atom": 4, "magnetic_order": "none"}, "run_times": {"this_property": ["The learned potential PET-OMat, first guess at the structure, which DFT may not use (10 atoms): 9 s on 4 vCPUs (AMD EPYC).", "The learned potential PET-OMat, screening and relaxations of candidate slabs, 3 runs (at most 112 atoms): from 47 s (1 face) to 3.7 min (14 faces) on 16 vCPUs (AMD EPYC), summing to 5.5 min.", "r²SCAN relaxation in a fixed cell (40 atoms, 25 k-points, cell with vacuum, 4 steps): 2.0 min on 4 vCPUs (Intel Xeon Platinum 8488C).", "r²SCAN relaxation in a fixed cell, 3 runs (cell with vacuum): from 41 s (30 atoms, 35 k-points, 5 steps) to 1.9 min (60 atoms, 21 k-points, 5 steps) on 16 vCPUs, summing to 3.4 min.", "r²SCAN single point, 4 runs: from 2.2 min (10 atoms, 1,100 k-points) to 3.9 min (10 atoms, 1,176 k-points) on 4 vCPUs, summing to 13 min.", "r²SCAN single point, 4 runs: from 35 s (10 atoms, 1,050 k-points) to 2.0 min (60 atoms, 40 k-points, cell with vacuum) on 16 vCPUs (AMD EPYC), summing to 4.3 min.", "Together these used 4.5 vCPU-hours.", "These runs were for 4 cuts of its faces together."]}}